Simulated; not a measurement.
{"film": "amorphous In–Ga–Zn oxide (In:Ga:Zn = 2:3:1)", "defect": "an oxygen vacancy", "series": "Oxygen vacancies in amorphous In–Ga–Zn oxide (In:Ga:Zn = 2:3:1), from site to site", "method": "Plane-wave PAW DFT in our DFT code, at the one k-point (¼, ¼, ¼) and at the film's own fixed lattice. r²SCAN found the structures, with the middle of a smooth cutoff at 330 eV in the searches and then at 540 eV. HSE06, DD-PBE0 and HISS are single points at those structures, at 510 eV. DD-PBE0 has 1/ε∞ = 0.282 of exact exchange, by the film's calculated ε∞, and HISS is a double range-separated hybrid. An even number of electrons was relaxed without spin, and then tested for a lower magnetic state in r²SCAN, but in the hybrids only at saddles with a narrow gap. \"HSE06, relaxed\" is no single point, but has each structure converged again in HSE06. At each charge DFT relaxed starting structures about the site, and for a full shell that stayed there a learned potential proposed more. The lowest form at the site was taken, which needn't be the lowest in the cell. Where hops were searched, it then settled, step by step, into any lower minimum that it reaches with its electrons kept, either over less than 0.2 eV or, if that minimum is no hop away, by a way no higher than its lowest hop. Values are for the settled form unless they say otherwise. A vacancy lies at that O site of the perfect film which is left over when all O are matched to those by the least movement, so it can move while trapped electrons stay on some of the same metals. An ionised one often settles at another site, and its main level then includes that move. Annealing, which wasn't done, would let an ionised one find lower sites and the glass close up further about it, and so raise its levels. A formation energy has the Fermi level at the conduction edge, counts O from ½O₂ and H from ½H₂ at rest, and has Kumagai and Oba's correction for a charge's images. A level (q/q′) is the Fermi level at which those charges tie. Levels are counted from the same method's conduction edge in the perfect cell, with its atoms at rest, so a negative one is in the gap and a positive one in the band. That edge is at Γ, from a 2×2×2 mesh. Electrons that spread over more than a quarter of the atoms are the band's, and give no value. Atoms' shares and charges, lengths and harmonic wavenumbers are r²SCAN's. A free energy adds the ideal gas and three modes for each atom that comes or goes, and no other change in the film's vibrations or edges. To see whether the glass itself had relaxed, each full shell's form was undone, with any missing O put back in the best of up to 25 holes. A form one hop away wasn't, and may include such a gain. It's the end of one of the lowest few hops, and others may end lower. In, Ga and Zn count as bonded to O within 2.65, 2.35 and 2.5 Å, and to H within 2.45, 2.2 and 2.25. A bond to O is broken or made if it passes that by 0.15 Å on both sides. Coordinates are in Å from the O, the vacant site, the H or the middle of two H.", "film's_making": "The film is modelled by 8 cubic, periodic and stoichiometric cells of 174 atoms, with no surface and no hydrogen of their own. A learned potential cooled each from a melt, at 10 K/ps from 1,900 to 700 K, at no pressure. r²SCAN relaxed the cells to zero pressure, though a cube keeps a shear stress of about 1 GPa, and aged them: it put a vacancy (neutral, and +2) or a proton at each O, or a hydride beside each metal atom, relaxed, undid that and relaxed again, and kept any form that was over 0.04 eV lower with no O–O or metal–metal bond. A wider search can still find lower ones. A sputtered or ALD film isn't made so, and its structure may differ.", "known_errors": "At 34 sites r²SCAN's search was repeated with twice the effort and another seed. Of their 60 forms, 49 kept their energy within 0.05 eV. Seven came out lower, by up to 0.4 eV (about 30% of r²SCAN's gap), and four higher, by up to 0.75. Forms in five compositions were relaxed again in cells eight times as large, in r²SCAN at the lower cutoff and with no new search. Some bare vacancies then gave their electrons to the band, and fell by 0.4 to 1.5 eV (30% of r²SCAN's gap or more), so the small cell can hold forms that a film wouldn't. They were all three neutral ones whose filled level lay within 0.3 eV of the conduction edge, three of 13 from there to 0.7, and seven of nine at +1 within 0.6, but none of 13 deeper forms. With electrons kept at the defect, 39 levels moved by 0.05 eV (root mean square; 4% of that gap), and 81 formation energies by 0.06, but 20 others, in which more than five atoms move over 0.5 Å, by 0.18 (15%). At the same structures, 16 r²SCAN levels differed in VASP by 0.04 eV, and 40 formation energies by 0.07 (root mean squares; 3 and 5% of the gap). From each method's conduction edge, 29 levels lay on average 0.57 eV higher in r²SCAN than in the RPA with G₀W₀'s edge, and 0.40 higher in HSE06 (19 and 14% of G₀W₀'s gap). DD-PBE0's and HISS's differed from the RPA's by 2 and 5% of it (root mean squares), though their gaps are 17% wider. Where the ionised vacancy barely stays at its site, how far it settles depends on the search. ", "lab_check": "We found no measured thermodynamic level or formation energy of this defect in an amorphous film, so those and their trends with composition are unchecked. In crystalline ZnO, each method makes the vacancy deep, with no stable +1 charge, as is observed. Its filled level's depth there was 32% (1.0 eV) less than its absorption peak's energy in HSE06, which misses our bar of 0.8 eV, and 9 to 11% less in DD-PBE0 and HISS. With no bar set, 53 neutral vacancies' filled levels in amorphous InGaZnO₄ were compared with the mean optical depths of states in two sorts of transistor, which were put down to vacancies only by comparison with DFT. On average HSE06's were 17 and 31% too shallow, DD-PBE0's 36 and 13% too deep, and HISS's within 15%. HSE06's gap of amorphous InGaZnO₄ is 21% under measured ones, and DD-PBE0's and HISS's are 8 to 9% over.", "cell": {"atoms": "In24 Ga36 Zn12 O102", "side_Å": 12.95, "film's_density_g/cm³": 5.81}, "site": "cell 3, site 127 (InGa2Zn), an O that was chosen at random, apart from its cell's others", "that_O_in_the_perfect_film": {"its_metals_(and_how_many_O_each_has)": "Ga at 1.88 Å (4 O), Ga at 2.02 Å (5 O), Zn at 2.12 Å (4 O), In at 2.22 Å (6 O)", "Bader_charge_e": -1.31, "electron's_potential_energy_over_the_mean_at_O_eV": -0.38, "atoms_within_3.5_Å_xyz": "O 0.00 0.00 0.00; Ga -1.67 -0.01 -0.87; Ga 0.04 1.75 1.01; Zn -0.56 -0.99 1.79; In 1.38 -1.21 -1.25; O -0.28 0.77 2.55; O -1.41 2.35 -0.10; O -2.77 0.27 0.64; O 0.28 -2.87 -0.48; O 1.68 2.51 0.38; O 2.51 0.52 -1.70; O 0.01 -1.09 -2.90; O -2.52 -1.61 -1.13; O -1.97 1.04 -2.39; O 0.82 -2.25 2.32; O 0.47 2.25 -2.45; Ga 2.01 2.29 -1.48; O 2.72 -2.03 0.17"}, "cell's_gap_eV": {"r²SCAN": 1.6, "HSE06": 2.73, "DD-PBE0": 3.75, "HISS": 3.66, "HSE06, relaxed": 2.84}, "calculated_static_permittivity_in_the_correction": 12.9, "charges": [{"charge": "+2", "starting_structures": "30, of which 8 went to another place or bonding", "has_settled_at_another_O_site": {"its_metals_(and_how_many_O_each_has)": "Ga at 1.88 Å (5 O), Ga at 1.88 Å (4 O), In at 2.21 Å (6 O)", "Bader_charge_e": -1.33, "electron's_potential_energy_over_the_mean_at_O_eV": 0.5}, "from_the_chosen_site_Å": 2.85, "film's_change": {"furthest_move": "O by 2.79 Å", "move_over_0.5_Å": "3 O and 2 Ga", "bonds_broken": "2 In–O, 2 Ga–O and 1 Zn–O", "bonds_made": "3 In–O, 4 Ga–O and 1 Zn–O"}, "atoms_within_3.5_Å_xyz": "O -1.75 0.87 0.66; O 0.28 -1.74 -1.33; O 1.06 1.91 -0.63; Ga -0.81 2.11 -0.26; Ga 1.40 -0.44 -1.90; In -0.83 -2.42 0.33; O 2.72 -0.25 -0.57; Zn 2.21 -1.32 1.10; O 0.69 -2.36 1.78; Ga 2.66 1.44 0.41; O 2.37 0.44 1.95; Ga -1.87 0.58 2.49; O 0.63 0.84 -3.00; O -1.59 2.14 -1.89; O -1.80 -1.30 2.39; O -2.77 -1.92 -0.27; O -0.36 1.50 3.08", "formation_energy_eV": {"r²SCAN": 2.05, "HSE06": 2.17, "DD-PBE0": 3.04, "HISS": 3.06, "HSE06, relaxed": 2.32}, "of_which_the_images'_correction_in_r²SCAN_eV": 0.34, "formation_energy_at_the_chosen_site,_before_it_settles_eV": {"r²SCAN": 3.55, "HSE06": 3.65, "DD-PBE0": 4.52, "HISS": 4.49, "HSE06, relaxed": 3.81}}, {"charge": "+1", "starting_structures": "4, of which 3 gave electrons to the conduction band", "trapped_electrons": {"of_the_highest_filled_level": "Ga with 4 O has 28% (and gains 0.44 e), In with 5 O has 12% (and gains 0.20 e)", "closest_of_those_metals": "Ga–In at 3.20 Å, against 3.30 in the perfect film"}, "film's_change": {"furthest_move": "Zn by 0.75 Å", "move_over_0.5_Å": "1 Zn and 1 O", "bonds_broken": "2 In–O and 1 Ga–O", "bonds_made": "1 Zn–O"}, "trapped_electrons'_Kohn–Sham_level_eV": {"r²SCAN": -0.63, "HSE06": -1.16, "DD-PBE0": -2.07, "HISS": -1.76, "HSE06, relaxed": -1.04}, "formation_energy_eV": {"r²SCAN": 4.91, "HSE06": 4.9, "DD-PBE0": 5.37, "HISS": 5.58, "HSE06, relaxed": 4.94}, "of_which_the_images'_correction_in_r²SCAN_eV": 0.12}, {"charge": "0", "starting_structures": "35, of which 8 gave electrons to the conduction band", "trapped_electrons": {"of_the_highest_filled_level": "In with 4 O has 20% (and gains 0.63 e), Ga with 3 O has 19% (and gains 0.57 e)", "closest_of_those_metals": "In–Ga at 2.63 Å, against 3.30 in the perfect film"}, "film's_change": {"furthest_move": "Zn by 0.79 Å", "move_over_0.5_Å": "2 Zn, 1 In and 1 O", "bonds_broken": "2 In–O", "bonds_made": "2 Zn–O"}, "atoms_within_3.5_Å_xyz": "In 0.98 -0.84 -0.88; Ga -1.51 -0.02 -0.77; Ga 0.04 2.00 1.13; O -1.35 2.26 -0.07; O -0.28 0.86 2.49; O -2.67 0.22 0.71; Zn -0.76 -1.00 2.51; O 0.25 -2.87 -0.49; O 2.47 0.58 -1.57; O 1.66 2.62 0.41; O 0.29 -1.07 -2.96; O -2.49 -1.57 -1.17; O -1.92 1.02 -2.36; O 2.60 -1.92 0.11; O 0.81 -2.13 2.35; O 0.49 2.32 -2.46; Ga 2.00 2.36 -1.47", "trapped_electrons'_Kohn–Sham_level_eV": {"r²SCAN": -1.06, "HSE06": -1.71, "DD-PBE0": -2.63, "HISS": -2.34, "HSE06, relaxed": -1.75}, "formation_energy_eV": {"r²SCAN": 4.39, "HSE06": 4.11, "DD-PBE0": 4.17, "HISS": 4.47, "HSE06, relaxed": 4.12}}], "level_(+2/0)_from_the_conduction_edge_eV": {"r²SCAN": 1.17, "HSE06": 0.97, "DD-PBE0": 0.56, "HISS": 0.71, "HSE06, relaxed": 0.9}, "stable_charge_at_the_conduction_edge,_before_any_hop": {"r²SCAN": "+2", "HSE06": "+2", "DD-PBE0": "+2", "HISS": "+2", "HSE06, relaxed": "+2"}, "those_methods_agree_on_it": true, "levels_with_every_charge_at_the_chosen_site_eV": {"(+2/0)": {"r²SCAN": 0.42, "HSE06": 0.23, "DD-PBE0": -0.18, "HISS": -0.01, "HSE06, relaxed": 0.16}, "(+2/+1)": {"r²SCAN": 1.37, "HSE06": 1.25, "DD-PBE0": 0.86, "HISS": 1.09, "HSE06, relaxed": 1.13}, "(+1/0)": {"r²SCAN": -0.53, "HSE06": -0.79, "DD-PBE0": -1.21, "HISS": -1.11, "HSE06, relaxed": -0.81}}, "correlation_energy_U_there,_the_second_electron's_level_less_the_first's_eV": {"r²SCAN": -1.89, "HSE06": -2.04, "DD-PBE0": -2.07, "HISS": -2.2, "HSE06, relaxed": -1.94}, "repeats": [{"method": "r²SCAN in VASP 6.6.1, with its usual PAW potentials (In_d, Ga_d, Zn, O and H), at 600 eV and at the same k-point and structures. Where a filled level lies within 0.5 eV of the conduction edge, the lower of a singlet and a triplet is taken. A charged cell's PBEsol start warns of BRMIX, as it begins from neutral atoms. The gases, the alignment, the gap and the edge are VASP's own, the last two from a run at Γ alone.", "cell's_gap_eV": 1.56, "formation_energy_by_charge_eV": {"+2": 2.15, "0": 4.43}, "level_(+2/0)_from_the_conduction_edge_eV": 1.14}], "notes": ["At charge +2, a plain relaxation, as the O left it, took the vacancy to another site, and lower than its form at the chosen site settled, so it settled from there instead.", "At charge +2, the film doesn't go back once the defect is undone, but in r²SCAN stays 0.13 eV over where it began."], "note_on_the_runs": "A run of rough relaxations has up to four, with the time of all and the steps of the longest.", "run_times": ["rough r²SCAN relaxations of a search, in our DFT code, 32 runs (173 to 174 atoms): 38 to 556 s each on 8 vCPUs (AMD EPYC).", "relaxations with a learned potential, and not DFT, 2 runs (173 atoms): 4 to 5 s each on one shared H100.", "r²SCAN relaxation and single point, in our DFT code, 6 runs (173 to 174 atoms): 171 to 884 s each on 8 vCPUs (AMD EPYC, Intel Xeon).", "single points in HSE06, DD-PBE0, HISS, with the search for lower states, in our DFT code, 5 runs (173 to 174 atoms): 43 to 149 s each on one H100.", "HSE06 relaxation and single point, in our DFT code, 5 runs (173 to 174 atoms): 23 to 87 s each on one H100.", "rough r²SCAN relaxations of a search, in our DFT code, 11 runs (173 to 174 atoms): 195 to 2,806 s each on 4 vCPUs (AMD EPYC, Intel Xeon).", "the molecule O₂ in each method, in our DFT code (2 atoms): 42 s on one H200.", "r²SCAN force constants by finite differences, in our DFT code (174 atoms): 174 s on 8 vCPUs (AMD EPYC).", "single points in r²SCAN, HSE06, DD-PBE0, HISS, with the search for lower states, in our DFT code (174 atoms): 139 s on one H100.", "single points in HSE06, with the search for lower states, in our DFT code (174 atoms): 41 s on one H100."]}